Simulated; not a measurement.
{"formula": "Zr2RhAs", "space_group": "Amm2", "property": "Bader charges", "method": {"name": "r²SCAN, with Bader's analysis of the density", "program": "our DFT code", "known_error": "In our tests on over 100 crystals, our DFT code's and VASP's mean charges of an element differed by 0.01 e in the median, and by about 0.3 e at most, in perchlorates, where our DFT code's match a calculation with all the electrons."}, "notes": ["Sites are numbered by element in the order of the structure's list, and are given only where an element's atoms differ by 0.05 e or more.", "A Bader charge is not an oxidation state: in a salt it's usually smaller, and in an alloy it also counts how the atoms share the space.", "Our own script averages the atoms' charges, and gives any maximum of the density on a bond between two like atoms of a non-metal or metalloid to those atoms.", "Electrons between the atoms, as in an electride, count as an atom's unless the density has a maximum there."], "structure": {"cell": {"a": 4.002, "b": 3.637, "c": 10.231}, "sites": [["Zr", "2a", 0, 0, 0], ["Zr", "2b", 0.5, 0, 0.289], ["Rh", "2a", 0, 0, 0.7305], ["As", "2b", 0.5, 0, 0.5624]], "relaxed_in": "r²SCAN", "starting_structure": "a calculated one from the Alexandria database"}, "values": {"mean_charges_e": {"Zr": 1.56, "Rh": -1.6, "As": -1.52}, "charges_of_unlike_sites_e": {"Zr1": 1.52, "Zr2": 1.6}, "mean_basin_volumes_Å3": {"Zr": 14.6, "Rh": 22.7, "As": 22.5}}, "ground_state": {"method": "r²SCAN", "program": "our DFT code", "energy_above_hull_meV_per_atom": 87, "magnetic_order": "none"}, "run_times": {"this_property": ["Our DFT code, r²SCAN single point with Bader charges (4 atoms, 3,024 k-points): 73 s on 4 vCPUs (Intel Xeon)."]}}